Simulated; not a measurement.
{"formula": "La5Pb3S", "space_group": "P6_3/mcm", "property": "electric field gradients and quadrupole couplings", "method": {"name": "r²SCAN", "program": "dft", "known_error": "In our tests on 74 crystals, none a known magnet or with a U, 83 quadrupole couplings lay typically 10% from the measured ones, but small ones can be far off, and in four salts with nearly degenerate d orbitals Fe's Mössbauer splittings were mostly 1.6 to 3 times too large."}, "notes": ["The gradients are for atoms at rest. Vzz is the tensor's principal value of largest size. A coupling is the size of eQVzz/h, for the isotope's tabulated quadrupole moment Q (Stone, IAEA, INDC(NDS)-0833, 2021). A site's number counts its element's sites in the structure's order.", "Spin–orbit coupling is left out, which can move the gradients at and beside Pb. In our tests it moved some heavy elements' by next to nothing, and Bi's in Bi₂Se₃ by over half.", "We haven't compared a gradient at Pb with measurement, so the known error doesn't cover it.", "The gradients are those of the magnetic state, whose order, uneven filling of the orbitals or slight distortion can give a site a gradient or an asymmetry that the structure's symmetry forbids. Where it makes a site's atoms differ, the largest is given. An NQR line leaves out the hyperfine field of that order, which would split it."], "caution": "Some of these results are doubtful; see the notes after them.", "values": {"sites": {"La1": {"Vzz_1e21_V_per_m2": 3.8, "asymmetry": 0.0, "Vzz_axis": "along c (towards a neighbouring La)", "isotope": "139La", "quadrupole_coupling_size_MHz": 18.9, "highest_NQR_line_MHz": 4.05}, "La2": {"Vzz_1e21_V_per_m2": 5.54, "asymmetry": 0.31, "Vzz_axis": "along c", "isotope": "139La", "quadrupole_coupling_size_MHz": 27.6, "highest_NQR_line_MHz": 5.86}, "Pb": {"Vzz_1e21_V_per_m2": 23.3, "asymmetry": 0.18}, "S": {"Vzz_1e21_V_per_m2": -0.7, "asymmetry": 0.0, "isotope": "33S", "quadrupole_coupling_size_MHz": 1.17, "highest_NQR_line_MHz": 0.584}}}, "structure": {"cell": {"a": 9.669, "c": 7.155}, "sites": [["La", "4d", "1/3", "2/3", 0], ["La", "6g", 0.2435, 0, 0.25], ["Pb", "6g", 0.6047, 0, 0.25], ["S", "2b", 0, 0, 0]], "relaxed_in": "r²SCAN", "starting_structure": "a calculated one from the Materials Project"}, "ground_state": {"method": "r²SCAN", "program": "dft", "energy_above_hull_meV_per_atom": 0, "magnetic_order": "ferromagnetic", "kind_of_order_is_decided_in_this_method": false}, "notes_on_the_results": {"notes": ["At Pb and S, a coarser mesh of k-points may change the gradient by up to a quarter, or by 0.04 × 10²¹ V/m² where it is small.", "The remaining notes are on the crystal's structure and ground state.", "The magnetic order is undecided, since a rougher run with opposed spins, which are slight within the atomic spheres, ended near or below parallel spins and wasn't followed up. DFT often gives a metal weak moments that the real one lacks, so this one's may not be real."]}, "run_times": {"this_property": ["r²SCAN single point with electric field gradients, 2 runs (18 atoms, spin-polarised): 47 s (175 k-points) and 79 s (441 k-points) on 16 vCPUs."]}}